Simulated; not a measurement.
{"material": "amorphous Ta₀.₉Ge₀.₁O₂.₄₅ on GaN", "family": "amorphous insulators on GaN and silicon carbide", "design": {"channel": "GaN", "host": "Ta", "guest": "Ge", "share": 0.1, "nitrogen": 0}, "what": "one periodic stack of amorphous Ta₀.₉Ge₀.₁O₂.₄₅ and GaN(0001), with two interfaces", "formula": "Ga120Ta28Ge3H18N120O85", "method": "Quenched from the melt with the learned potential PET-MAD, and partly relaxed in r²SCAN with the channel's inner planes held. The barriers use this stack's line-up, HSE06 edges for the channel, and dielectric-dependent PBE0 edges for the vibrating glass. The channel is two mirrored halves, whose backs are capped with hydrogen and face each other across a gap.", "check_against_measurements": {"summary": "Barriers for holes were compared with 18 photoemission values from three groups, mostly of simple oxides on GaN. A change of insulator within one group's values was 0.63 eV off, against 1.03 eV for predicting no change, but among the metal oxides alone it was hardly better than predicting no change. Barriers for electrons failed the same check (1.6 eV off, no better than no change), and oxynitrides, the interface's own dipole and the other properties are unchecked.", "properties": {"barrier for holes": {"bar": "missed, with an error in a change of 0.63 eV, where 0.5 was allowed and predicting no change gives 1.03", "least_change_taken_as_resolved": "0.65 eV"}}, "failed": {"barrier for electrons": "an error in a change of 1.63 eV, against a bar of 0.50 and 1.60 for predicting no change"}}, "known_limit": "Against 12 measured cases on GaN and SiC, ten of this method's conduction edges were within about 0.8 eV, as often high as low. MgO's was about 3 eV too low, and that of an oxide of Al and Ti 1.5 eV too high. So a change in the barrier for electrons between insulators was no better than predicting none.", "caveats": ["By our own rule, a cell is partly crystallised if its cations' strongest Bragg peak is over half a perfect crystal's. Glassy ones have 0.15 to 0.4 of it, and some lie between.", "The hybrid's gaps of these glasses can miss those of real films by about 2 eV either way. Silica's is 9.9 eV against a measured 8.9 (Afanas'ev and Stesmans, 2000), and MgO's barriers on GaN are 2.3 eV for holes and 0.1 for electrons, against a measured 1.2 and 2.8 (Supardan and colleagues, 2019)."], "against_photoemission": "This very pair wasn't compared. In the check's Ta₂O₅ on GaN, the insulator's conduction edge over the channel's valence edge is 0.78 eV above one group's measured value, and the barrier for holes is 0.44 eV above one group's measured value. This design may miss by another amount.", "quench_ps": 13.8, "partly_crystallised": false, "strongest_bragg_peak_of_the_cations": 0.314, "barriers_ev": {"electrons": 1.251, "holes": 1.365}, "r2scan_gap_at_one_k_point_ev": 1.991, "largest_force_left_ev_angstrom": 0.138, "structure_from_learned_potential": {"lattice_angstrom": [[9.567, 5.524, 0.0], [-9.567, 5.524, 0.0], [0.0, 0.0, 46.938]], "sites_fractional": [["Ga", 0.0003, 0.5052, 0.5982], ["Ga", 0.1674, 0.8358, 0.5987], ["Ga", 0.997, 0.0019, 0.5942], ["Ga", 0.1677, 0.3365, 0.5991], ["Ga", 0.333, 0.6691, 0.5972], ["Ga", 0.3298, 0.1715, 0.5956], ["Ga", 0.5039, 0.5082, 0.5992], ["Ga", 0.669, 0.84, 0.5979], ["Ga", 0.5005, 0.0111, 0.5984], ["Ga", 0.6706, 0.3394, 0.6], ["Ga", 0.8332, 0.6709, 0.5969], ["Ga", 0.8321, 0.1667, 0.5988], ["N", 0.1677, 0.6705, 0.5843], ["N", 0.3312, 0.0036, 0.5836], ["N", 0.1649, 0.1713, 0.5827], ["N", 0.3348, 0.5024, 0.5848], ["N", 0.5001, 0.8407, 0.5858], ["N", 0.502, 0.3387, 0.5859], ["N", 0.6677, 0.6731, 0.5837], ["N", 0.8304, 0.0025, 0.5824], ["N", 0.6679, 0.1736, 0.5847], ["N", 0.8332, 0.5039, 0.5838], ["N", 0.0018, 0.835, 0.5841], ["N", 0.0003, 0.337, 0.5856], ["Ga", 0.1665, 0.6671, 0.5427], ["Ga", 0.3329, 0.9999, 0.5424], ["Ga", 0.1666, 0.1678, 0.5418], ["Ga", 0.3335, 0.4996, 0.543], ["Ga", 0.5004, 0.8348, 0.5431], ["Ga", 0.5014, 0.3347, 0.5433], ["Ga", 0.6668, 0.6675, 0.5425], ["Ga", 0.8321, 0.0003, 0.5418], ["Ga", 0.6671, 0.1681, 0.5431], ["Ga", 0.8331, 0.5, 0.5427], ["Ga", 0.0005, 0.8329, 0.5424], ["Ga", 0.0001, 0.3336, 0.5434], ["N", 0.0, 0.5, 0.5288], ["N", 0.1667, 0.8333, 0.5288], ["N", 0.0, 0.0, 0.5288], ["N", 0.1667, 0.3333, 0.5288], ["N", 0.3333, 0.6667, 0.5288], ["N", 0.3333, 0.1667, 0.5288], ["N", 0.5, 0.5, 0.5288], ["N", 0.6667, 0.8333, 0.5288], ["N", 0.5, 0.0, 0.5288], ["N", 0.6667, 0.3333, 0.5288], ["N", 0.8333, 0.6667, 0.5288], ["N", 0.8333, 0.1667, 0.5288], ["Ga", 0.0, 0.5, 0.4871], ["Ga", 0.1667, 0.8333, 0.4871], ["Ga", 0.0, 0.0, 0.4871], ["Ga", 0.1667, 0.3333, 0.4871], ["Ga", 0.3333, 0.6667, 0.4871], ["Ga", 0.3333, 0.1667, 0.4871], ["Ga", 0.5, 0.5, 0.4871], ["Ga", 0.6667, 0.8333, 0.4871], ["Ga", 0.5, 0.0, 0.4871], ["Ga", 0.6667, 0.3333, 0.4871], ["Ga", 0.8333, 0.6667, 0.4871], ["Ga", 0.8333, 0.1667, 0.4871], ["N", 0.1667, 0.6667, 0.4735], ["N", 0.3333, 1.0, 0.4735], ["N", 0.1667, 0.1667, 0.4735], ["N", 0.3333, 0.5, 0.4735], ["N", 0.5, 0.8333, 0.4735], ["N", 0.5, 0.3333, 0.4735], ["N", 0.6667, 0.6667, 0.4735], ["N", 0.8333, 1.0, 0.4735], ["N", 0.6667, 0.1667, 0.4735], ["N", 0.8333, 0.5, 0.4735], ["N", 0.0, 0.8333, 0.4735], ["N", 1.0, 0.3333, 0.4735], ["Ga", 0.1667, 0.6667, 0.4318], ["Ga", 0.3333, 1.0, 0.4318], ["Ga", 0.1667, 0.1667, 0.4318], ["Ga", 0.3333, 0.5, 0.4318], ["Ga", 0.5, 0.8333, 0.4318], ["Ga", 0.5, 0.3333, 0.4318], ["Ga", 0.6667, 0.6667, 0.4318], ["Ga", 0.8333, 1.0, 0.4318], ["Ga", 0.6667, 0.1667, 0.4318], ["Ga", 0.8333, 0.5, 0.4318], ["Ga", 0.0, 0.8333, 0.4318], ["Ga", 1.0, 0.3333, 0.4318], ["N", 0.0, 0.5, 0.4181], ["N", 0.1667, 0.8333, 0.4181], ["N", 0.0, 0.0, 0.4181], ["N", 0.1667, 0.3333, 0.4181], ["N", 0.3333, 0.6667, 0.4181], ["N", 0.3333, 0.1667, 0.4181], ["N", 0.5, 0.5, 0.4181], ["N", 0.6667, 0.8333, 0.4181], ["N", 0.5, 0.0, 0.4181], ["N", 0.6667, 0.3333, 0.4181], ["N", 0.8333, 0.6667, 0.4181], ["N", 0.8333, 0.1667, 0.4181], ["Ga", 0.0, 0.5, 0.3764], ["Ga", 0.1667, 0.8333, 0.3764], ["Ga", 0.0, 0.0, 0.3764], ["Ga", 0.1667, 0.3333, 0.3764], ["Ga", 0.3333, 0.6667, 0.3764], ["Ga", 0.3333, 0.1667, 0.3764], ["Ga", 0.5, 0.5, 0.3764], ["Ga", 0.6667, 0.8333, 0.3764], ["Ga", 0.5, 0.0, 0.3764], ["Ga", 0.6667, 0.3333, 0.3764], ["Ga", 0.8333, 0.6667, 0.3764], ["Ga", 0.8333, 0.1667, 0.3764], ["N", 0.1667, 0.6667, 0.3628], ["N", 0.3333, 1.0, 0.3628], ["N", 0.1667, 0.1667, 0.3628], ["N", 0.3333, 0.5, 0.3628], ["N", 0.5, 0.8333, 0.3628], ["N", 0.5, 0.3333, 0.3628], ["N", 0.6667, 0.6667, 0.3628], ["N", 0.8333, 1.0, 0.3628], ["N", 0.6667, 0.1667, 0.3628], ["N", 0.8333, 0.5, 0.3628], ["N", 0.0, 0.8333, 0.3628], ["N", 1.0, 0.3333, 0.3628], ["H", 0.3333, 1.0, 0.3411], ["H", 0.1667, 0.1667, 0.3411], ["H", 0.3333, 0.5, 0.3411], ["H", 0.5, 0.8333, 0.3411], ["H", 0.6667, 0.6667, 0.3411], ["H", 0.6667, 0.1667, 0.3411], ["H", 0.8333, 0.5, 0.3411], ["H", 0.0, 0.8333, 0.3411], ["H", 1.0, 0.3333, 0.3411], ["Ga", 0.9995, 0.5019, 0.0], ["Ga", 0.166, 0.8281, 0.9987], ["Ga", 0.9986, 0.9987, 0.0029], ["Ga", 0.1655, 0.3334, 0.0033], ["Ga", 0.3351, 0.6632, 0.9997], ["Ga", 0.3303, 0.1618, 0.0008], ["Ga", 0.4974, 0.4981, 0.0001], ["Ga", 0.6716, 0.8343, 0.9998], ["Ga", 0.4992, 0.998, 0.0015], ["Ga", 0.6659, 0.3309, 0.9999], ["Ga", 0.8333, 0.6651, 0.0021], ["Ga", 0.8332, 0.1656, 0.001], ["N", 0.1684, 0.6641, 0.0134], ["N", 0.33, 0.9953, 0.0138], ["N", 0.1664, 0.1663, 0.0152], ["N", 0.3328, 0.4996, 0.0148], ["N", 0.5021, 0.8305, 0.0131], ["N", 0.4985, 0.3305, 0.0127], ["N", 0.6653, 0.6646, 0.0136], ["N", 0.833, 0.0009, 0.015], ["N", 0.6644, 0.1638, 0.0142], ["N", 0.8316, 0.4975, 0.0145], ["N", 0.0035, 0.8333, 0.0142], ["N", 0.9992, 0.3354, 0.0143], ["Ga", 0.1669, 0.6662, 0.055], ["Ga", 0.3323, 0.9989, 0.0553], ["Ga", 0.167, 0.1666, 0.0561], ["Ga", 0.3337, 0.5007, 0.0558], ["Ga", 0.5005, 0.8327, 0.055], ["Ga", 0.5002, 0.3332, 0.0549], ["Ga", 0.6663, 0.6666, 0.0552], ["Ga", 0.8329, 0.0002, 0.0559], ["Ga", 0.6665, 0.1665, 0.0554], ["Ga", 0.8332, 0.4993, 0.0556], ["Ga", 0.0013, 0.8334, 0.0556], ["Ga", 0.9996, 0.3339, 0.0556], ["N", 0.0, 0.5, 0.069], ["N", 0.1667, 0.8333, 0.069], ["N", 0.0, 0.0, 0.069], ["N", 0.1667, 0.3333, 0.069], ["N", 0.3333, 0.6667, 0.069], ["N", 0.3333, 0.1667, 0.069], ["N", 0.5, 0.5, 0.069], ["N", 0.6667, 0.8333, 0.069], ["N", 0.5, 0.0, 0.069], ["N", 0.6667, 0.3333, 0.069], ["N", 0.8333, 0.6667, 0.069], ["N", 0.8333, 0.1667, 0.069], ["Ga", 0.0, 0.5, 0.1107], ["Ga", 0.1667, 0.8333, 0.1107], ["Ga", 0.0, 0.0, 0.1107], ["Ga", 0.1667, 0.3333, 0.1107], ["Ga", 0.3333, 0.6667, 0.1107], ["Ga", 0.3333, 0.1667, 0.1107], ["Ga", 0.5, 0.5, 0.1107], ["Ga", 0.6667, 0.8333, 0.1107], ["Ga", 0.5, 0.0, 0.1107], ["Ga", 0.6667, 0.3333, 0.1107], ["Ga", 0.8333, 0.6667, 0.1107], ["Ga", 0.8333, 0.1667, 0.1107], ["N", 0.1667, 0.6667, 0.1243], ["N", 0.3333, 1.0, 0.1243], ["N", 0.1667, 0.1667, 0.1243], ["N", 0.3333, 0.5, 0.1243], ["N", 0.5, 0.8333, 0.1243], ["N", 0.5, 0.3333, 0.1243], ["N", 0.6667, 0.6667, 0.1243], ["N", 0.8333, 1.0, 0.1243], ["N", 0.6667, 0.1667, 0.1243], ["N", 0.8333, 0.5, 0.1243], ["N", 0.0, 0.8333, 0.1243], ["N", 1.0, 0.3333, 0.1243], ["Ga", 0.1667, 0.6667, 0.166], ["Ga", 0.3333, 1.0, 0.166], ["Ga", 0.1667, 0.1667, 0.166], ["Ga", 0.3333, 0.5, 0.166], ["Ga", 0.5, 0.8333, 0.166], ["Ga", 0.5, 0.3333, 0.166], ["Ga", 0.6667, 0.6667, 0.166], ["Ga", 0.8333, 1.0, 0.166], ["Ga", 0.6667, 0.1667, 0.166], ["Ga", 0.8333, 0.5, 0.166], ["Ga", 0.0, 0.8333, 0.166], ["Ga", 1.0, 0.3333, 0.166], ["N", 0.0, 0.5, 0.1796], ["N", 0.1667, 0.8333, 0.1796], ["N", 0.0, 0.0, 0.1796], ["N", 0.1667, 0.3333, 0.1796], ["N", 0.3333, 0.6667, 0.1796], ["N", 0.3333, 0.1667, 0.1796], ["N", 0.5, 0.5, 0.1796], ["N", 0.6667, 0.8333, 0.1796], ["N", 0.5, 0.0, 0.1796], ["N", 0.6667, 0.3333, 0.1796], ["N", 0.8333, 0.6667, 0.1796], ["N", 0.8333, 0.1667, 0.1796], ["Ga", 0.0, 0.5, 0.2213], ["Ga", 0.1667, 0.8333, 0.2213], ["Ga", 0.0, 0.0, 0.2213], ["Ga", 0.1667, 0.3333, 0.2213], ["Ga", 0.3333, 0.6667, 0.2213], ["Ga", 0.3333, 0.1667, 0.2213], ["Ga", 0.5, 0.5, 0.2213], ["Ga", 0.6667, 0.8333, 0.2213], ["Ga", 0.5, 0.0, 0.2213], ["Ga", 0.6667, 0.3333, 0.2213], ["Ga", 0.8333, 0.6667, 0.2213], ["Ga", 0.8333, 0.1667, 0.2213], ["N", 0.1667, 0.6667, 0.235], ["N", 0.3333, 1.0, 0.235], ["N", 0.1667, 0.1667, 0.235], ["N", 0.3333, 0.5, 0.235], ["N", 0.5, 0.8333, 0.235], ["N", 0.5, 0.3333, 0.235], ["N", 0.6667, 0.6667, 0.235], ["N", 0.8333, 1.0, 0.235], ["N", 0.6667, 0.1667, 0.235], ["N", 0.8333, 0.5, 0.235], ["N", 0.0, 0.8333, 0.235], ["N", 1.0, 0.3333, 0.235], ["H", 0.3333, 1.0, 0.2567], ["H", 0.1667, 0.1667, 0.2567], ["H", 0.3333, 0.5, 0.2567], ["H", 0.5, 0.8333, 0.2567], ["H", 0.6667, 0.6667, 0.2567], ["H", 0.6667, 0.1667, 0.2567], ["H", 0.8333, 0.5, 0.2567], ["H", 0.0, 0.8333, 0.2567], ["H", 1.0, 0.3333, 0.2567], ["O", 0.5205, 0.6705, 0.686], ["O", 0.6645, 0.2363, 0.7038], ["Ta", 0.6767, 0.6787, 0.6625], ["O", 0.1638, 0.7809, 0.9595], ["Ta", 0.3516, 0.4978, 0.9321], ["O", 0.1346, 0.033, 0.7365], ["O", 0.9719, 0.4984, 0.9601], ["Ta", 0.378, 0.2304, 0.8078], ["O", 0.9923, 0.5354, 0.6366], ["O", 0.9833, 0.135, 0.731], ["O", 0.9835, 0.0273, 0.7899], ["O", 0.9777, 0.1345, 0.6775], ["O", 0.5316, 0.8789, 0.8533], ["O", 0.176, 0.3222, 0.6384], ["Ta", 0.6618, 0.6127, 0.8146], ["O", 0.5295, 0.6847, 0.8182], ["O", 0.8303, 0.874, 0.6805], ["O", 0.5279, 0.9358, 0.7957], ["O", 0.0844, 0.6583, 0.8987], ["Ge", 0.117, 0.1549, 0.6515], ["Ta", 0.6208, 0.1287, 0.7757], ["O", 0.3601, 0.0182, 0.8627], ["O", 0.2044, 0.5192, 0.9142], ["O", 0.1727, 0.3275, 0.9634], ["Ta", 0.1196, 0.4909, 0.7761], ["O", 0.8194, 0.5585, 0.9127], ["Ta", 0.848, 0.9027, 0.9326], ["O", 0.4667, 0.5002, 0.9621], ["O", 0.7504, 0.2161, 0.8071], ["Ta", 0.3667, 0.6827, 0.674], ["O", 0.3966, 0.2644, 0.8499], ["O", 0.7384, 0.7402, 0.9125], ["O", 0.9932, 0.469, 0.8028], ["O", 0.8864, 0.8356, 0.7311], ["Ta", 0.4312, 0.7785, 0.8174], ["O", 0.4872, 0.5691, 0.905], ["Ta", 0.8218, 0.387, 0.827], ["O", 0.5022, 0.4323, 0.808], ["O", 0.2828, 0.8905, 0.9099], ["Ta", 0.9068, 0.7228, 0.7569], ["O", 0.4139, 0.8623, 0.6807], ["O", 0.2945, 0.2385, 0.7733], ["O", 0.9919, 0.0422, 0.8516], ["Ta", 0.7885, 0.3475, 0.7325], ["O", 0.0017, 0.8558, 0.9225], ["Ge", 0.8302, 0.3297, 0.949], ["O", 0.1901, 0.8553, 0.6384], ["O", 0.5435, 0.3509, 0.9022], ["Ta", 0.1013, 0.1453, 0.7623], ["O", 0.2147, 0.6055, 0.6999], ["O", 0.6915, 0.009, 0.6867], ["O", 0.953, 0.466, 0.8574], ["Ta", 0.3574, 0.8294, 0.9387], ["O", 0.4769, 0.0534, 0.6361], ["O", 0.6663, 0.298, 0.8538], ["O", 0.4629, 0.9715, 0.9629], ["O", 0.631, 0.2921, 0.7576], ["O", 0.0893, 0.7419, 0.7417], ["O", 0.8166, 0.7937, 0.8281], ["Ta", 0.9954, 0.003, 0.7065], ["O", 0.4976, 0.8395, 0.9138], ["O", 0.2721, 0.7392, 0.845], ["Ta", 0.6539, 0.5529, 0.8965], ["O", 0.8672, 0.6861, 0.9641], ["O", 0.0237, 0.0924, 0.9134], ["O", 0.7342, 0.6661, 0.7774], ["O", 0.0206, 0.465, 0.7418], ["O", 0.8377, 0.542, 0.7409], ["Ta", 0.9463, 0.1291, 0.8779], ["O", 0.29, 0.1573, 0.6355], ["Ta", 0.9818, 0.6896, 0.9344], ["O", 0.7815, 0.9946, 0.9063], ["O", 0.0685, 0.8389, 0.8537], ["O", 0.5414, 0.5529, 0.6372], ["O", 0.7198, 0.8595, 0.9619], ["O", 0.7836, 0.1213, 0.864], ["O", 0.3413, 0.6619, 0.9592], ["O", 0.7209, 0.5672, 0.6844], ["Ta", 0.0111, 0.9173, 0.8211], ["O", 0.2059, 0.0682, 0.8184], ["Ge", 0.808, 0.0102, 0.6583], ["O", 0.6793, 0.3242, 0.961], ["Ta", 0.3184, 0.0218, 0.6557], ["O", 0.9977, 0.0191, 0.9638], ["O", 0.8947, 0.4475, 0.6949], ["Ta", 0.6165, 0.9802, 0.8854], ["O", 0.7759, 0.5138, 0.8149], ["O", 0.3247, 0.6527, 0.6364], ["O", 0.7994, 0.2089, 0.7538], ["O", 0.8268, 0.6707, 0.6369], ["Ta", 0.5535, 0.0395, 0.7019], ["Ta", 0.0377, 0.4632, 0.8922], ["O", 0.9819, 0.0139, 0.6327], ["O", 0.0722, 0.3205, 0.8756], ["Ta", 0.8476, 0.5236, 0.6591], ["Ta", 0.0555, 0.6213, 0.7108], ["O", 0.6621, 0.5711, 0.8585], ["O", 0.0114, 0.7051, 0.683], ["O", 0.5393, 0.0071, 0.741], ["O", 0.2872, 0.1337, 0.9622], ["O", 0.8824, 0.3378, 0.9132], ["O", 0.2867, 0.6482, 0.79], ["O", 0.1545, 0.0603, 0.6794], ["O", 0.7046, 0.3772, 0.639], ["O", 0.8442, 0.1906, 0.9624], ["Ta", 0.5012, 0.2169, 0.8733], ["Ta", 0.2191, 0.8372, 0.8699], ["O", 0.2857, 0.3133, 0.9173], ["O", 0.5672, 0.107, 0.8975], ["O", 0.6868, 0.846, 0.6378], ["O", 0.8021, 0.136, 0.6365], ["O", 0.0098, 0.7965, 0.7917], ["Ta", 0.166, 0.1761, 0.9434], ["O", 0.484, 0.1493, 0.7997], ["O", 0.3969, 0.0679, 0.6927], ["O", 0.1264, 0.3308, 0.7772]]}, "structure_after_r2scan": {"lattice_angstrom": [[9.567, 5.524, 0.0], [-9.567, 5.524, 0.0], [0.0, 0.0, 46.938]], "sites_fractional": [["Ga", 0.0008, 0.5027, 0.5978], ["Ga", 0.1679, 0.8338, 0.5981], ["Ga", 0.998, 0.0004, 0.5944], ["Ga", 0.1684, 0.3337, 0.5994], ["Ga", 0.3335, 0.6664, 0.5972], ["Ga", 0.3305, 0.1689, 0.5959], ["Ga", 0.5051, 0.5062, 0.5988], ["Ga", 0.6704, 0.8374, 0.5979], ["Ga", 0.501, 0.0089, 0.5981], ["Ga", 0.6714, 0.3371, 0.5995], ["Ga", 0.8343, 0.6686, 0.5972], ["Ga", 0.833, 0.1639, 0.5988], ["N", 0.1687, 0.6686, 0.5841], ["N", 0.3322, 0.0021, 0.5834], ["N", 0.166, 0.1695, 0.5828], ["N", 0.3353, 0.4998, 0.5847], ["N", 0.501, 0.8385, 0.5859], ["N", 0.5024, 0.3362, 0.5858], ["N", 0.6693, 0.6711, 0.5835], ["N", 0.8316, 0.0003, 0.5824], ["N", 0.6691, 0.1713, 0.5847], ["N", 0.8341, 0.5023, 0.5836], ["N", 0.0021, 0.8335, 0.5841], ["N", 0.0013, 0.3345, 0.5856], ["Ga", 0.1667, 0.6669, 0.5426], ["Ga", 0.333, 0.9999, 0.5423], ["Ga", 0.1667, 0.1678, 0.5419], ["Ga", 0.3335, 0.4992, 0.543], ["Ga", 0.5005, 0.8345, 0.5432], ["Ga", 0.5013, 0.3343, 0.5433], ["Ga", 0.6672, 0.6675, 0.5425], ["Ga", 0.8324, 0.0001, 0.5418], ["Ga", 0.6673, 0.1678, 0.5431], ["Ga", 0.8332, 0.5, 0.5426], ["Ga", 0.0003, 0.8327, 0.5424], ["Ga", 0.0002, 0.3332, 0.5435], ["N", 0.0, 0.5, 0.5288], ["N", 0.1667, 0.8333, 0.5288], ["N", 0.0, 0.0, 0.5288], ["N", 0.1667, 0.3333, 0.5288], ["N", 0.3333, 0.6667, 0.5288], ["N", 0.3333, 0.1667, 0.5288], ["N", 0.5, 0.5, 0.5288], ["N", 0.6667, 0.8333, 0.5288], ["N", 0.5, 0.0, 0.5288], ["N", 0.6667, 0.3333, 0.5288], ["N", 0.8333, 0.6667, 0.5288], ["N", 0.8333, 0.1667, 0.5288], ["Ga", 0.0, 0.5, 0.4871], ["Ga", 0.1667, 0.8333, 0.4871], ["Ga", 0.0, 0.0, 0.4871], ["Ga", 0.1667, 0.3333, 0.4871], ["Ga", 0.3333, 0.6667, 0.4871], ["Ga", 0.3333, 0.1667, 0.4871], ["Ga", 0.5, 0.5, 0.4871], ["Ga", 0.6667, 0.8333, 0.4871], ["Ga", 0.5, 0.0, 0.4871], ["Ga", 0.6667, 0.3333, 0.4871], ["Ga", 0.8333, 0.6667, 0.4871], ["Ga", 0.8333, 0.1667, 0.4871], ["N", 0.1667, 0.6667, 0.4735], ["N", 0.3333, 1.0, 0.4735], ["N", 0.1667, 0.1667, 0.4735], ["N", 0.3333, 0.5, 0.4735], ["N", 0.5, 0.8333, 0.4735], ["N", 0.5, 0.3333, 0.4735], ["N", 0.6667, 0.6667, 0.4735], ["N", 0.8333, 1.0, 0.4735], ["N", 0.6667, 0.1667, 0.4735], ["N", 0.8333, 0.5, 0.4735], ["N", 0.0, 0.8333, 0.4735], ["N", 1.0, 0.3333, 0.4735], ["Ga", 0.1667, 0.6667, 0.4318], ["Ga", 0.3333, 1.0, 0.4318], ["Ga", 0.1667, 0.1667, 0.4318], ["Ga", 0.3333, 0.5, 0.4318], ["Ga", 0.5, 0.8333, 0.4318], ["Ga", 0.5, 0.3333, 0.4318], ["Ga", 0.6667, 0.6667, 0.4318], ["Ga", 0.8333, 1.0, 0.4318], ["Ga", 0.6667, 0.1667, 0.4318], ["Ga", 0.8333, 0.5, 0.4318], ["Ga", 0.0, 0.8333, 0.4318], ["Ga", 1.0, 0.3333, 0.4318], ["N", 0.0, 0.5, 0.4181], ["N", 0.1667, 0.8333, 0.4181], ["N", 0.0, 0.0, 0.4181], ["N", 0.1667, 0.3333, 0.4181], ["N", 0.3333, 0.6667, 0.4181], ["N", 0.3333, 0.1667, 0.4181], ["N", 0.5, 0.5, 0.4181], ["N", 0.6667, 0.8333, 0.4181], ["N", 0.5, 0.0, 0.4181], ["N", 0.6667, 0.3333, 0.4181], ["N", 0.8333, 0.6667, 0.4181], ["N", 0.8333, 0.1667, 0.4181], ["Ga", 0.0, 0.5, 0.3764], ["Ga", 0.1667, 0.8333, 0.3764], ["Ga", 0.0, 0.0, 0.3764], ["Ga", 0.1667, 0.3333, 0.3764], ["Ga", 0.3333, 0.6667, 0.3764], ["Ga", 0.3333, 0.1667, 0.3764], ["Ga", 0.5, 0.5, 0.3764], ["Ga", 0.6667, 0.8333, 0.3764], ["Ga", 0.5, 0.0, 0.3764], ["Ga", 0.6667, 0.3333, 0.3764], ["Ga", 0.8333, 0.6667, 0.3764], ["Ga", 0.8333, 0.1667, 0.3764], ["N", 0.1667, 0.6667, 0.3628], ["N", 0.3333, 1.0, 0.3628], ["N", 0.1667, 0.1667, 0.3628], ["N", 0.3333, 0.5, 0.3628], ["N", 0.5, 0.8333, 0.3628], ["N", 0.5, 0.3333, 0.3628], ["N", 0.6667, 0.6667, 0.3628], ["N", 0.8333, 1.0, 0.3628], ["N", 0.6667, 0.1667, 0.3628], ["N", 0.8333, 0.5, 0.3628], ["N", 0.0, 0.8333, 0.3628], ["N", 1.0, 0.3333, 0.3628], ["H", 0.3333, 1.0, 0.3411], ["H", 0.1667, 0.1667, 0.3411], ["H", 0.3333, 0.5, 0.3411], ["H", 0.5, 0.8333, 0.3411], ["H", 0.6667, 0.6667, 0.3411], ["H", 0.6667, 0.1667, 0.3411], ["H", 0.8333, 0.5, 0.3411], ["H", 0.0, 0.8333, 0.3411], ["H", 1.0, 0.3333, 0.3411], ["Ga", 0.999, 0.5012, 0.9998], ["Ga", 0.1655, 0.8269, 0.998], ["Ga", 0.9981, 0.9972, 0.0024], ["Ga", 0.1648, 0.333, 0.0027], ["Ga", 0.3347, 0.6624, 0.9993], ["Ga", 0.3302, 0.1614, 0.0003], ["Ga", 0.4972, 0.4977, 0.9993], ["Ga", 0.6714, 0.8338, 0.9989], ["Ga", 0.4983, 0.9972, 0.0005], ["Ga", 0.6649, 0.3302, 0.9993], ["Ga", 0.8331, 0.6656, 0.0008], ["Ga", 0.8324, 0.1645, 0.0008], ["N", 0.1682, 0.6635, 0.0131], ["N", 0.3293, 0.9945, 0.0132], ["N", 0.1659, 0.1657, 0.0147], ["N", 0.3327, 0.4989, 0.0143], ["N", 0.5021, 0.8303, 0.0126], ["N", 0.4981, 0.3303, 0.0124], ["N", 0.6652, 0.6642, 0.013], ["N", 0.8329, 0.9998, 0.0145], ["N", 0.6635, 0.163, 0.0138], ["N", 0.8313, 0.4981, 0.0138], ["N", 0.0032, 0.8319, 0.0137], ["N", 0.9987, 0.335, 0.014], ["Ga", 0.1669, 0.6663, 0.0549], ["Ga", 0.3322, 0.9988, 0.055], ["Ga", 0.1668, 0.1666, 0.0559], ["Ga", 0.3337, 0.5006, 0.0556], ["Ga", 0.5006, 0.8328, 0.0547], ["Ga", 0.5001, 0.3332, 0.0547], ["Ga", 0.6664, 0.6665, 0.0549], ["Ga", 0.8328, 0.0, 0.0557], ["Ga", 0.6661, 0.1663, 0.0553], ["Ga", 0.833, 0.4996, 0.0552], ["Ga", 0.0012, 0.833, 0.0553], ["Ga", 0.9996, 0.334, 0.0555], ["N", 0.0, 0.5, 0.069], ["N", 0.1667, 0.8333, 0.069], ["N", 0.0, 0.0, 0.069], ["N", 0.1667, 0.3333, 0.069], ["N", 0.3333, 0.6667, 0.069], ["N", 0.3333, 0.1667, 0.069], ["N", 0.5, 0.5, 0.069], ["N", 0.6667, 0.8333, 0.069], ["N", 0.5, 0.0, 0.069], ["N", 0.6667, 0.3333, 0.069], ["N", 0.8333, 0.6667, 0.069], ["N", 0.8333, 0.1667, 0.069], ["Ga", 0.0, 0.5, 0.1107], ["Ga", 0.1667, 0.8333, 0.1107], ["Ga", 0.0, 0.0, 0.1107], ["Ga", 0.1667, 0.3333, 0.1107], ["Ga", 0.3333, 0.6667, 0.1107], ["Ga", 0.3333, 0.1667, 0.1107], ["Ga", 0.5, 0.5, 0.1107], ["Ga", 0.6667, 0.8333, 0.1107], ["Ga", 0.5, 0.0, 0.1107], ["Ga", 0.6667, 0.3333, 0.1107], ["Ga", 0.8333, 0.6667, 0.1107], ["Ga", 0.8333, 0.1667, 0.1107], ["N", 0.1667, 0.6667, 0.1243], ["N", 0.3333, 1.0, 0.1243], ["N", 0.1667, 0.1667, 0.1243], ["N", 0.3333, 0.5, 0.1243], ["N", 0.5, 0.8333, 0.1243], ["N", 0.5, 0.3333, 0.1243], ["N", 0.6667, 0.6667, 0.1243], ["N", 0.8333, 1.0, 0.1243], ["N", 0.6667, 0.1667, 0.1243], ["N", 0.8333, 0.5, 0.1243], ["N", 0.0, 0.8333, 0.1243], ["N", 1.0, 0.3333, 0.1243], ["Ga", 0.1667, 0.6667, 0.166], ["Ga", 0.3333, 1.0, 0.166], ["Ga", 0.1667, 0.1667, 0.166], ["Ga", 0.3333, 0.5, 0.166], ["Ga", 0.5, 0.8333, 0.166], ["Ga", 0.5, 0.3333, 0.166], ["Ga", 0.6667, 0.6667, 0.166], ["Ga", 0.8333, 1.0, 0.166], ["Ga", 0.6667, 0.1667, 0.166], ["Ga", 0.8333, 0.5, 0.166], ["Ga", 0.0, 0.8333, 0.166], ["Ga", 1.0, 0.3333, 0.166], ["N", 0.0, 0.5, 0.1796], ["N", 0.1667, 0.8333, 0.1796], ["N", 0.0, 0.0, 0.1796], ["N", 0.1667, 0.3333, 0.1796], ["N", 0.3333, 0.6667, 0.1796], ["N", 0.3333, 0.1667, 0.1796], ["N", 0.5, 0.5, 0.1796], ["N", 0.6667, 0.8333, 0.1796], ["N", 0.5, 0.0, 0.1796], ["N", 0.6667, 0.3333, 0.1796], ["N", 0.8333, 0.6667, 0.1796], ["N", 0.8333, 0.1667, 0.1796], ["Ga", 0.0, 0.5, 0.2213], ["Ga", 0.1667, 0.8333, 0.2213], ["Ga", 0.0, 0.0, 0.2213], ["Ga", 0.1667, 0.3333, 0.2213], ["Ga", 0.3333, 0.6667, 0.2213], ["Ga", 0.3333, 0.1667, 0.2213], ["Ga", 0.5, 0.5, 0.2213], ["Ga", 0.6667, 0.8333, 0.2213], ["Ga", 0.5, 0.0, 0.2213], ["Ga", 0.6667, 0.3333, 0.2213], ["Ga", 0.8333, 0.6667, 0.2213], ["Ga", 0.8333, 0.1667, 0.2213], ["N", 0.1667, 0.6667, 0.235], ["N", 0.3333, 1.0, 0.235], ["N", 0.1667, 0.1667, 0.235], ["N", 0.3333, 0.5, 0.235], ["N", 0.5, 0.8333, 0.235], ["N", 0.5, 0.3333, 0.235], ["N", 0.6667, 0.6667, 0.235], ["N", 0.8333, 1.0, 0.235], ["N", 0.6667, 0.1667, 0.235], ["N", 0.8333, 0.5, 0.235], ["N", 0.0, 0.8333, 0.235], ["N", 1.0, 0.3333, 0.235], ["H", 0.3333, 1.0, 0.2567], ["H", 0.1667, 0.1667, 0.2567], ["H", 0.3333, 0.5, 0.2567], ["H", 0.5, 0.8333, 0.2567], ["H", 0.6667, 0.6667, 0.2567], ["H", 0.6667, 0.1667, 0.2567], ["H", 0.8333, 0.5, 0.2567], ["H", 0.0, 0.8333, 0.2567], ["H", 1.0, 0.3333, 0.2567], ["O", 0.5218, 0.6611, 0.6853], ["O", 0.6626, 0.2233, 0.7029], ["Ta", 0.6798, 0.6716, 0.6628], ["O", 0.16, 0.7776, 0.9587], ["Ta", 0.3488, 0.4932, 0.9316], ["O", 0.132, 0.0039, 0.7382], ["O", 0.9692, 0.4968, 0.9595], ["Ta", 0.3805, 0.2208, 0.802], ["O", 0.9927, 0.5277, 0.6361], ["O", 0.9984, 0.1231, 0.7331], ["O", 0.9496, 0.994, 0.7874], ["O", 0.9799, 0.1258, 0.6788], ["O", 0.5288, 0.8623, 0.8528], ["O", 0.1764, 0.3156, 0.6387], ["Ta", 0.6603, 0.5973, 0.8136], ["O", 0.5248, 0.6637, 0.8173], ["O", 0.8331, 0.8669, 0.6806], ["O", 0.5217, 0.9118, 0.7948], ["O", 0.0709, 0.6461, 0.8965], ["Ge", 0.1188, 0.1498, 0.6528], ["Ta", 0.6186, 0.106, 0.7745], ["O", 0.3532, 0.9998, 0.8605], ["O", 0.2061, 0.5211, 0.9127], ["O", 0.1683, 0.3258, 0.9627], ["Ta", 0.1174, 0.4621, 0.7765], ["O", 0.8109, 0.5456, 0.9131], ["Ta", 0.8456, 0.8889, 0.9319], ["O", 0.4661, 0.4954, 0.9611], ["O", 0.745, 0.1969, 0.8056], ["Ta", 0.3657, 0.6704, 0.6739], ["O", 0.3804, 0.2352, 0.8447], ["O", 0.7344, 0.7296, 0.911], ["O", 0.9868, 0.4434, 0.802], ["O", 0.8855, 0.8132, 0.7295], ["Ta", 0.4254, 0.7573, 0.817], ["O", 0.4817, 0.5594, 0.9037], ["Ta", 0.817, 0.3687, 0.826], ["O", 0.509, 0.4169, 0.8046], ["O", 0.2774, 0.8747, 0.9083], ["Ta", 0.9091, 0.7068, 0.7566], ["O", 0.4152, 0.8521, 0.6788], ["O", 0.3151, 0.244, 0.7663], ["O", 0.0007, 0.0417, 0.8496], ["Ta", 0.7906, 0.3273, 0.7317], ["O", 0.9986, 0.8432, 0.9192], ["Ge", 0.8281, 0.3264, 0.9489], ["O", 0.1894, 0.8503, 0.6376], ["O", 0.5301, 0.336, 0.8989], ["Ta", 0.112, 0.1199, 0.7651], ["O", 0.214, 0.5912, 0.6998], ["O", 0.6914, 0.9995, 0.6859], ["O", 0.9435, 0.4458, 0.857], ["Ta", 0.3563, 0.8241, 0.938], ["O", 0.475, 0.0499, 0.6357], ["O", 0.6499, 0.2767, 0.8498], ["O", 0.4602, 0.9693, 0.9619], ["O", 0.6375, 0.2767, 0.7574], ["O", 0.0908, 0.7254, 0.7426], ["O", 0.8086, 0.7814, 0.8275], ["Ta", 0.9977, 0.9898, 0.7078], ["O", 0.4984, 0.834, 0.9137], ["O", 0.2646, 0.7228, 0.8437], ["Ta", 0.6465, 0.5384, 0.8959], ["O", 0.8647, 0.6938, 0.9624], ["O", 0.0243, 0.0814, 0.9127], ["O", 0.7325, 0.65, 0.7766], ["O", 0.0225, 0.4406, 0.7418], ["O", 0.8445, 0.5264, 0.7397], ["Ta", 0.9485, 0.1189, 0.8771], ["O", 0.2891, 0.1502, 0.6355], ["Ta", 0.9781, 0.6812, 0.9337], ["O", 0.7826, 0.9828, 0.9049], ["O", 0.0728, 0.838, 0.8499], ["O", 0.5468, 0.5483, 0.6367], ["O", 0.7168, 0.8544, 0.9608], ["O", 0.785, 0.1084, 0.8626], ["O", 0.3383, 0.6568, 0.9587], ["O", 0.722, 0.5561, 0.6839], ["Ta", 0.9934, 0.9066, 0.8184], ["O", 0.1857, 0.0718, 0.8047], ["Ge", 0.8121, 0.0034, 0.6586], ["O", 0.6769, 0.322, 0.9602], ["Ta", 0.3165, 0.0136, 0.6559], ["O", 0.9983, 0.0107, 0.963], ["O", 0.8955, 0.4308, 0.6941], ["Ta", 0.6155, 0.9688, 0.8843], ["O", 0.7785, 0.5013, 0.8141], ["O", 0.3253, 0.6429, 0.6362], ["O", 0.7931, 0.1798, 0.7513], ["O", 0.8315, 0.6646, 0.6371], ["Ta", 0.5508, 0.0255, 0.7013], ["Ta", 0.0344, 0.4534, 0.8916], ["O", 0.9851, 0.0121, 0.633], ["O", 0.0705, 0.3115, 0.8755], ["Ta", 0.8491, 0.5132, 0.6593], ["Ta", 0.0539, 0.6028, 0.7119], ["O", 0.6591, 0.5568, 0.8578], ["O", 0.0151, 0.6896, 0.6837], ["O", 0.5308, 0.9861, 0.7401], ["O", 0.2906, 0.1376, 0.9614], ["O", 0.8801, 0.331, 0.9131], ["O", 0.2833, 0.6232, 0.79], ["O", 0.1561, 0.051, 0.68], ["O", 0.7066, 0.3709, 0.6383], ["O", 0.8426, 0.1876, 0.9621], ["Ta", 0.4881, 0.1994, 0.8703], ["Ta", 0.2097, 0.8207, 0.8682], ["O", 0.2788, 0.3087, 0.9166], ["O", 0.5652, 0.0976, 0.8941], ["O", 0.6935, 0.8395, 0.6374], ["O", 0.8057, 0.1285, 0.6364], ["O", 0.0069, 0.7824, 0.7917], ["Ta", 0.1626, 0.1724, 0.9435], ["O", 0.4702, 0.1217, 0.7953], ["O", 0.3948, 0.0547, 0.6929], ["O", 0.1232, 0.302, 0.7798]]}, "definitions": "The barrier for holes is the channel's valence edge less the insulator's, and that for electrons is the insulator's conduction edge less the channel's. By our own rule, the glass's valence edge passes over one filled level for every 20 anions, which in oxides usually puts it 0.2 to 0.7 eV under the highest, and with nitrogen can put it further. Its conduction edge passes over up to as many empty levels that are spread over fewer than ten atoms.", "run_times": ["r²SCAN and HSE06 on the channel's crystal (4 atoms): 11 s on 16 vCPUs (Intel Xeon).", "melt, quench and vibrations of the glass with PET-MAD, 6 runs (100 atoms): 2,168 to 2,248 s each on 4 vCPUs (AMD EPYC).", "r²SCAN relaxation of the glass in the DFT code, 6 runs (100 atoms): 132 to 803 s each on 16 vCPUs (AMD EPYC, Intel Xeon).", "levels of the glass in the DFT code, once with HSE06 and twice with dielectric-dependent PBE0, 6 runs (100 atoms): 270 to 568 s each on 16 vCPUs (AMD EPYC, Intel Xeon).", "melt and quench of the insulator on the channel with PET-MAD, 10 runs (284 atoms): 1,130 to 1,879 s each on 16 vCPUs (AMD EPYC).", "r²SCAN relaxation of the stack in the DFT code, 10 runs (374 atoms): 393 to 1,088 s each on 16 vCPUs (AMD EPYC, Intel Xeon)."]}